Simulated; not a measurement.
{"formula": "TlCO3", "space_group": "R-3", "property": "relaxed structure and formation energy", "method": {"name": "r²SCAN", "program": "our DFT code", "known_error": "On oxides and halides in our tests, it missed measured formation enthalpies by 0.07 eV per atom and volumes by 1% on average. Its competing phases and elements may have used any of our builds. Put on one zero, their energies agreed within 0.13 meV per atom in nine of ten, but about one magnetic run in fifty ended in another state."}, "notes": ["A learned potential took the relaxation's first steps, and DFT finished it. No distortion of lower symmetry was looked for, except any that an order of spins or orbitals brings, so the crystal may be unstable against one.", "The values with spin–orbit coupling rest on a further run, with no atom moved. All the others leave it out. In our tests on six compounds, our DFT code and VASP differed by 0.01 eV per atom on average in the coupling's effect on the formation energy.", "The hull is built from a list of measured and predicted phases of these elements, in the same method. Most of those were relaxed by a learned potential and then loosely by DFT, which in a few left the potential's cell as it was.", "Without spin–orbit coupling, which lowers free atoms of Tl, Pb, Bi and Po, the cohesive energy is too high.", "A label such as Tl1 counts that element's sites, in the structure's order.", "The formation energy is relative to hcp Tl, graphite and O₂ molecules.", "Our list of phases has no other structure of this formula, so none was compared.", "The gap in r²SCAN is typically 20 to 30% too narrow, by our tests."], "values": {"formation_energy_eV_per_atom": -1.216, "energy_above_hull_meV_per_atom": 0, "cohesive_energy_eV_per_atom": 4.86, "band_gap_eV": 2.16, "gap_is_direct": false, "least_direct_gap_eV": 2.89, "density_g_per_cm3": 5.99, "volume_Å3_per_atom": 14.67, "magnetic_order": "none", "formation_energy_with_spin_orbit_eV_per_atom": -1.185, "band_gap_with_spin_orbit_eV": 2.16, "least_direct_gap_with_spin_orbit_eV": 2.89, "dimensions_of_bonding": 3, "is_polar": false, "nearest_neighbours_Å": {"C–O": 1.29, "Tl–O": 2.27}, "neighbours": {"Tl1": "6 O at 2.83 Å", "Tl2": "6 O at 2.27 Å [TlO₆ octahedron]", "C": "3 O at 1.29 Å", "O": "1 C at 1.29 Å and 2 Tl at 2.27 and 2.83 Å"}, "lowest_mixture_of_other_formulas": [{"formula": "CO2", "space_group": "Pa-3", "share_of_atoms": 0.45, "formation_energy_eV_per_atom": -1.365, "structure_is_from": "the Materials Project"}, {"formula": "Tl2CO3", "space_group": "C2/m", "share_of_atoms": 0.3, "formation_energy_eV_per_atom": -1.226, "structure_is_from": "the Materials Project"}, {"formula": "Tl2O3", "space_group": "Ia-3", "share_of_atoms": 0.25, "formation_energy_eV_per_atom": -0.783, "structure_is_from": "the Materials Project"}], "energy_above_that_mixture_meV_per_atom": -39}, "structure": {"cell": {"a": 5.027, "c": 20.104}, "sites": [["Tl", "3a", 0, 0, 0], ["Tl", "3b", 0, 0, 0.5], ["C", "6c", 0, 0, 0.2288], ["O", "18f", 0.0092, 0.2603, 0.2303]], "relaxed_in": "r²SCAN", "before_relaxation": {"source": "a guess, made by putting other elements into another crystal's structure, and relaxing or resizing it with learned potentials", "space_group": "R-3", "cell": {"a": 5.024, "c": 20.13}, "sites": [["Tl", "3a", 0, 0, 0], ["Tl", "3b", 0, 0, 0.5], ["C", "6c", 0, 0, 0.2284], ["O", "18f", 0.0076, 0.2596, 0.2299]]}}, "notes_on_the_results": {"notes": ["Through its 6 O, each Tl shares corners with 6 Tl (Tl–O–Tl 120°) and 6 C. Through its 3 O, C shares corners with 6 Tl.", "The relaxed crystal is itself among the listed phases, one built by analogy with a form of InBO₃.", "No moments survive from a start with parallel spins.", "The band gap is indirect, from the zone-boundary point k = (0, 0.5, 1) to the zone-boundary point k = (0, 0, 1.5). The least direct gap lies at a point near k = (0.11, −0.04, 1.5). Here k is in the reciprocal axes of the conventional cell."]}, "run_times": {"relaxation_and_ground_state": ["The learned potential PET-MAD, first guess at the structure, which DFT may not use (10 atoms): 7 s on 4 vCPUs (Intel Xeon).", "Our DFT code, r²SCAN single point, 2 runs (10 atoms): 4 s (49 k-points) and 6 s (81 k-points, spin-polarised) on 4 vCPUs.", "Our DFT code, r²SCAN relaxation (10 atoms, 81 k-points, 6 steps): 11 s on 4 vCPUs (Intel Xeon).", "Our DFT code, r²SCAN relaxation (10 atoms, 320 k-points, 2 steps): 7 s on 16 vCPUs (AMD EPYC).", "Our DFT code, r²SCAN single point with band energies, 4 runs (10 atoms, 81 k-points): from 6 s to 11 s (both of those: bands at 15 k-points) on 4 vCPUs (Intel Xeon), summing to 35 s.", "Our DFT code, r²SCAN+SOC single point with band energies (10 atoms, 49 k-points, bands at 11 k-points): 8 s on 4 vCPUs (AMD EPYC).", "Together these used 6.6 vCPU-minutes."]}}